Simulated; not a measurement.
{"formula": "Sr7CaPd2O12", "space_group": "R32", "property": "Seebeck coefficient against doping and temperature", "of": {"carriers": "holes"}, "method": {"name": "Boltzmann equation at a constant relaxation time, on HSE06's bands with spin–orbit coupling, as our own script fitted them to its levels and r²SCAN's", "program": "The DFT code and BoltzTraP2 26.3.1", "known_error": "In our only tests with gaps over 1 eV in r²SCAN, on three oxides and TiCoSb, whose gaps reach 2.2 eV, it fell short of all 14 measured coefficients, typically by a third."}, "notes": ["BoltzTraP2 interpolated the bands from 87 k-points that symmetry leaves distinct, and misses further points near the edges by about 1 meV.", "Each mass is that of one parabolic band with as many holes and the same conductivity or Seebeck coefficient.", "The values without an axis are for grains of all orientations side by side.", "While one sign of carrier conducts, the coefficient depends on how the relaxation time changes with energy, and not on its length. The second set of values has scattering in proportion to the density of states, which in doped crystals missed measurements by more, nearly always falling short, and sometimes had the wrong sign.", "Doping only moves the Fermi level in the static crystal's bands, which is crude at 10²¹ per cm³. Phonon drag and polarons are left out, and whether the crystal can be so doped or so heated isn't calculated.", "The remaining notes are on the crystal's structure and ground state.", "In our tests on compounds of Rh, Ir, Pd, Pt or Au with oxygen or a halogen, the gap in r²SCAN was typically 30 to 50% narrower than HSE06's, which may itself be too wide."], "caution": "Some of these results are doubtful; see the notes after them.", "structure": {"cell": {"a": 9.721, "c": 11.686}, "sites": [["Sr", "3a", 0, 0, 0], ["Sr", "9d", 0.3686, 0, 0], ["Sr", "9e", 0.6336, 0, 0.5], ["Ca", "3b", 0, 0, 0.5], ["Pd", "6c", 0, 0, 0.2536], ["O", "18f", 0.0255, 0.1833, 0.1518], ["O", "18f", 0.0254, 0.8445, 0.643]], "relaxed_in": "r²SCAN", "starting_structure": "a guess, made by putting other elements into another crystal's structure, and relaxing or resizing it with learned potentials"}, "values": {"net_doping_per_cm3": [1e+18, 1e+19, 1e+20, 1e+21], "seebeck_coefficient_microvolt_per_K": {"300 K": [580, 383, 198, 84], "600 K": [710, 512, 318, 151], "900 K": [785, 586, 390, 205]}, "seebeck_coefficient_with_scattering_by_density_of_states_microvolt_per_K": {"300 K": [513, 317, 133, -18], "600 K": [622, 424, 229, 50], "900 K": [693, 494, 297, 108]}, "seebeck_coefficient_by_axis_microvolt_per_K": {"a": {"300 K": [577, 380, 195, 79], "600 K": [707, 509, 315, 150], "900 K": [786, 588, 392, 209]}, "c": {"300 K": [584, 387, 203, 91], "600 K": [714, 516, 322, 152], "900 K": [782, 584, 387, 199]}}, "conductivity_over_relaxation_time_1e18_per_ohm_m_s": {"300 K": [0.013, 0.13, 1.3, 8.1], "600 K": [0.0076, 0.075, 0.73, 5.4], "900 K": [0.0046, 0.046, 0.45, 3.8]}, "conductivity_over_relaxation_time_by_axis_1e18_per_ohm_m_s": {"a": {"300 K": [0.012, 0.12, 1.1, 7.0], "600 K": [0.0067, 0.067, 0.64, 4.7], "900 K": [0.0041, 0.041, 0.4, 3.4]}, "c": {"300 K": [0.016, 0.16, 1.5, 10], "600 K": [0.0093, 0.092, 0.89, 6.8], "900 K": [0.0057, 0.057, 0.56, 4.7]}}, "fermi_level_below_the_valence_band_top_eV": {"300 K": [-0.11, -0.05, 0.02, 0.13], "600 K": [-0.3, -0.18, -0.06, 0.08], "900 K": [-0.53, -0.35, -0.17, 0.02]}, "conductivity_mass_in_electron_masses": {"300 K": [2.1, 2.1, 2.2, 3.5], "600 K": [3.7, 3.7, 3.9, 5.2], "900 K": [6.1, 6.1, 6.2, 7.4]}, "seebeck_mass_in_electron_masses": {"300 K": [2.0, 2.0, 2.0, 3.0], "600 K": [2.7, 2.7, 2.7, 3.1], "900 K": [3.2, 3.2, 3.2, 3.3]}, "highest_power_factor_over_relaxation_time_1e10_W_per_m_K2_s": {"300 K": 6.0, "600 K": 12, "900 K": 16}, "doping_at_that_power_factor_per_cm3": {"300 K": 6e+20, "600 K": 8e+20, "900 K": 1e+21}, "seebeck_coefficient_at_that_power_factor_microvolt_per_K": {"300 K": 100, "600 K": 166, "900 K": 205}, "gap_of_these_bands_eV": 3.44}, "ground_state": {"method": "r²SCAN", "program": "dft", "energy_above_hull_meV_per_atom": 0, "magnetic_order": "none"}, "notes_on_the_results": {"notes": ["The bands are r²SCAN's, corrected by a fit to HSE06's own levels at 48 k-points. Near the edges the fit misses a point that is left out of it by about 8 meV, on average.", "The bands have a gap of 3.44 eV, against a gap of 2.11 eV in r²SCAN with spin–orbit coupling.", "Within 0.3 eV of their top, the valence bands have maxima at Γ (one valley), at the zone-boundary point k = (0.5, 0.5, 0) (3 valleys, 0.15 eV lower) and at the zone-boundary point k = (0.5, 0.5, 0) (one valley, in one spin–orbit branch, 0.22 eV lower). Here k is in the reciprocal axes of the conventional cell. Valleys with a barrier of under 15 meV between them count as one. Where the coupling parts the spins, a valley that is named for a point may lie beside it.", "The highest power factor is sought among the dopings of 10¹⁷ to 10²¹ per cm³ that give the coefficient the carriers' own sign, and leave the Fermi level within 0.5 eV of the gap. At 900 K it is still rising at one of those limits."]}, "run_times": {"this_property": ["r²SCAN+SOC single point with band energies, 4 runs (22 atoms, 32 k-points): from 25 s (bands at 6 k-points) to 84 s (bands at 46 k-points) on 16 vCPUs, summing to 3.3 min.", "Gaussian-process model of a hybrid's correction to the bands, 4 runs: 1 to 3 s each on 4 vCPUs (Intel Xeon), summing to 7 s.", "HSE06+SOC single point with band energies, 7 runs (22 atoms, 3×3×3 k-mesh, bands at 6 k-points, light settings): 3.3 to 6.3 min each on 32 vCPUs (Intel Xeon), summing to 34 min.", "BoltzTraP2, band interpolation and Boltzmann transport (22 atoms, 38 bands, 87 irreducible k-points): 7 s on 4 vCPUs (Intel Xeon).", "BoltzTraP2, band interpolation and search for valleys (22 atoms, 38 bands, 87 irreducible k-points): 2 s on 4 vCPUs (Intel Xeon).", "Together these used 19 vCPU-hours."]}}